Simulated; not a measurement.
{"formula": "Y2TiO5", "space_group": "Pnma", "property": "point defect", "of": {"defect": "Ti on Y's site", "site": ["Y", "4c", 0.1363, 0.25, 0.5563]}, "method": {"name": "r²SCAN supercell at one k-point, searched from several starting structures in PBEsol, relaxed in VASP, given its energies by single points in our DFT code, corrected for its size, and set against HSE06's band edges", "program": "VASP 6.6.1 for the supercells' structures, with our DFT code for their energies, our DFT code for the band edges and the permittivity, our DFT code for the search for higher spins, and pydefect 0.10.1 for the correction", "known_error": "This sort of defect wasn't checked systematically, but donors' levels deeper than 0.1 eV were 0.4 eV from measured ones on average, and anion vacancies' 0.6 eV; formation energies were 0.5 eV off for Schottky and Frenkel pairs, nearly all in halides, and a like calculation of neutral oxygen vacancies was 0.8 eV off. All those tests but the oxygen vacancies' had VASP's energies for the supercells, and not our DFT code's. For those energies the cells weren't relaxed again in our DFT code, which would usually change the energies only slightly. A capture's relaxation and emission peak are more sensitive to that."}, "notes": ["Charges from +2 to −1 were calculated, in a supercell of 96 atoms whose images lie 10.3 Å apart. There, at one mean-value k-point, away from Γ, VASP relaxed twelve defect structures with PBEsol, and then, with r²SCAN, the best at each charge that the defect held. A relaxation stops, often at its first step in the second functional, once it is predicted to gain under 4 meV more in the first or 8 meV in the second, and that gain is counted. One that runs out of steps may have up to 50 meV left. The size correction (after Kumagai and Oba) uses a static permittivity of 12.9 to 17.0 by axis. Of two sites it is on the one that is lowest at a charge of +1, by 0.08 eV in PBEsol. Its other charges were started only there, and on another site its levels may differ.", "Where Ti has a partly filled d or f shell, its levels are less sure, since r²SCAN misplaces such a shell.", "The remaining notes are on the crystal's structure and ground state.", "In a wide-gap oxide of Ti, V, Nb, Ta, Mo or W, the gap in r²SCAN is typically 0 to 15% below the measured edge of absorption, by our tests."], "structure": {"cell": {"a": 10.34, "b": 3.687, "c": 11.242}, "sites": [["Y", "4c", 0.1158, 0.25, 0.2232], ["Y", "4c", 0.1363, 0.25, 0.5563], ["Ti", "4c", 0.1735, 0.25, 0.8809], ["O", "4c", 0.0063, 0.25, 0.846], ["O", "4c", 0.2248, 0.25, 0.0429], ["O", "4c", 0.256, 0.25, 0.7299], ["O", "4c", 0.2653, 0.25, 0.3836], ["O", "4c", 0.4944, 0.25, 0.1052]], "relaxed_in": "r²SCAN", "starting_structure": "a calculated one from the Materials Project"}, "values": {"host_band_gap_eV": 5.19, "stable_charges": [2, 1, 0, -1], "transition_levels": [{"charges": "+2/+1", "above_valence_band_eV": 0.6, "below_conduction_band_eV": 4.59}, {"charges": "+1/0", "above_valence_band_eV": 3.81, "below_conduction_band_eV": 1.38}, {"charges": "0/-1", "above_valence_band_eV": 4.54, "below_conduction_band_eV": 0.65}], "formation_energy_with_fermi_level_at_valence_band_top_eV": {"+2": -3.02, "+1": -2.42, "0": 1.38, "-1": 5.92}, "formation_energy_with_fermi_level_in_mid_gap_eV": 0.17, "growth_for_these_energies": {"favours_the_defect": "most", "chemical_potentials_from_elements_at_0_K_eV": {"Ti": -0.9, "Y": -2.75}, "in_equilibrium_with": ["solid TiO from the Materials Project", "solid Y₃Ti₄O₁₂ (structure by analogy)"]}, "opposite_growth": {"chemical_potentials_from_elements_at_0_K_eV": {"Ti": -8.38, "Y": -8.03}, "in_equilibrium_with": ["O₂ gas at 1000 K and 1 bar", "solid Y₂O₃ from the Materials Project"], "adds_to_formation_energy_eV": 2.2}, "unpaired_electrons": {"+2": 1, "+1": 0, "0": 1, "-1": 2}, "capture_of_a_carrier": {"charge_before": 0, "captures": "hole", "zero_phonon_line_eV": 3.81, "relaxation_energy_eV": 1.1, "mean_phonon_energy_meV": 61, "huang_rhys_factor": null, "classical_barrier_to_nonradiative_capture_eV": null, "emission_peak_if_radiative_eV": 2.7, "emission_width_at_300_K_eV": 0.67}}, "ground_state": {"method": "r²SCAN", "program": "our DFT code", "energy_above_hull_meV_per_atom": 0, "magnetic_order": "none"}, "notes_on_the_results": {"notes": ["Aligned by the mean electrostatic potential, HSE06's valence-band top lies 0.74 eV below r²SCAN's, and its conduction-band bottom 0.60 eV above r²SCAN's, whose gap is 3.85 eV with the supercell's settings. Unless it is said below, a deep level stays put while those edges move, so its depth changes by that edge's shift.", "The formation energies and levels are from single points in our DFT code with r²SCAN, at the same k-point, on the structures that VASP relaxed: the perfect cell's and the defect's at charges of +2, +1, 0 and −1. The elements' energies are our DFT code's too, as the chemical potentials are. The structures, the spins, the orbitals that decide which states count and the relaxation that follows a capture are VASP's. So are r²SCAN's own gap and band edges above, and the energy by which the perfect crystal traps a carrier, which therefore compares only roughly with the energies here.", "At a charge of +1, it has 7 O at 1.92 to 2.45 Å, where Y had 7 O at 2.31 to 2.36 Å. At a charge of 0, with one unpaired electron and 91% of the atoms' spin on one Ti, it has 7 O at 2.08 to 2.33 Å, where Y had 7 O at 2.31 to 2.36 Å. At a charge of +2, with one unpaired electron and 49% of the atoms' spin on one O, it has 6 O at 1.87 to 2.31 Å, where Y had 7 O at 2.31 to 2.36 Å (of which 1 O is now 2.70 Å away), and lies 0.3 Å off the site. At a charge of −1, with two unpaired electrons and 79% of the atoms' spin on one Ti, it has 7 O at 2.23 to 2.44 Å, where Y had 7 O at 2.31 to 2.36 Å.", "Where a closed shell's last filled and first empty orbitals lay close in energy and were at least partly localised, our DFT code relaxed it in r²SCAN both without spin and as a triplet. For the charge of −1, where they lay 0.03 eV apart, the triplet was then relaxed in VASP too, and there it lies 0.62 eV lower than the closed shell, and so takes its place. No state with opposed spins and no net moment was sought.", "At a charge of 0 the defect can capture a hole from the valence-band top, which frees 3.81 eV. The atoms then move, by 2.8 amu^½ Å in mass-weighted distance, and give 1.10 eV to phonons, so the emission peaks at 2.70 eV. Of that relaxation, 0.32 eV is the correction for the cell's size, mostly for the ions' polarisation beyond it. The motion and its forces are only those within the cell. By the forces that set off that motion, the phonons' mean energy is 61 meV. That makes the band 0.61 eV wide at half its height in the cold, and 0.67 eV at 300 K. The classical barrier to capture and the Huang–Rhys factor are too sensitive to the small forces that were left on the initial structure to be given. Any error in HSE06's gap passes into these energies. Stiff modes rule the phonons' mean energy, so a Huang–Rhys factor made from it would be a lower bound. The hole is taken from its band's edge, though by this method it first traps itself in this crystal, by 0.65 eV, which would lower the zero-phonon line by as much. In our tests in GaN, this method's emission peaks were 0.15 to 0.9 eV too low.", "O₂ is taken as no richer than at 1000 K and 1 bar, and all else is at 0 K. With the Fermi level less than 2.42 eV above the valence-band top its energy is below zero, so it would form until it had pushed the Fermi level back.", "The level (+2/+1) lies inside r²SCAN's own valence band, and would leave the gap if it moved with that edge to HSE06's. By this method, the last hole at a charge of +2 is bound hardly more deeply, if at all, than one that traps itself in the perfect crystal, which gains 0.65 eV with its self-interaction avoided. So it may belong or pass to the host, and that charge may not be stable. By this method, the last electron at a charge of −1 is bound hardly more deeply, if at all, than one that traps itself in the perfect crystal, which gains 0.62 eV with its self-interaction avoided. So it may belong or pass to the host, and that charge may not be stable. Each charge's spin was chosen in PBEsol, unless a triplet was run as above, and at a k-point that splits degenerate levels, so a higher one may be the true one. Places off the site weren't searched at a charge of +1, and so small an ion may lie lower at one. Only the nearest neighbours are listed, so longer bonds may be left out. In such a compound of Ti, HSE06's gap may be too wide as well as too narrow, and the levels' depths err with it. The edges' error also passes into the formation energies of charged states, and of those with a shallow or localised carrier."]}, "run_times": {"this_property": ["Our DFT code, r²SCAN single point, 6 runs: from 18 s (32 atoms, 24 k-points) to 4.2 min (96 atoms, 1 k-point, spin-polarised, charged cell) on 4 vCPUs, summing to 15 min.", "Our DFT code, HSE06 single point with band energies (32 atoms, 12 k-points, bands at 3 k-points): 1.8 min on 16 vCPUs (AMD EPYC).", "Our DFT code, r²SCAN single point with band energies (32 atoms, 48 k-points, bands at 4 k-points): 40 s on 4 vCPUs (AMD EPYC).", "Our DFT code, r²SCAN DFPT Γ-point phonons, permittivity and Born charges with their ground state (32 atoms, 24 k-points, further k-points of its own for the field's response): 83 s on 16 vCPUs (AMD EPYC).", "pydefect, finite-size charge corrections, 16 runs: 2 to 3 s each on 4 vCPUs (AMD EPYC), summing to 46 s.", "Our DFT code, r²SCAN relaxation of a supercell's atoms, to compare its spins, 2 runs (96 atoms, 1 k-point): 1.9 min (2 steps) and 9.7 min (spin-polarised, 6 steps) on 4 vCPUs (Intel Xeon).", "Its runs, timed or not, include those on the perfect crystal, and any on an element, but not those behind its hull of competing phases."]}}